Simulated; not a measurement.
{"formula": "NaBaIF2", "space_group": "P4mm", "property": "band gap", "method": {"name": "HSE06, without phonons or spin–orbit coupling, but for the values that name the coupling", "program": "dft"}, "notes": ["The change that spin–orbit coupling makes to the gap is from HSE06 made self-consistent with it."], "structure": {"cell": {"a": 4.415, "c": 6.934}, "sites": [["Na", "1a", 0, 0, 0], ["Ba", "1b", 0.5, 0.5, 0.2897], ["I", "1a", 0, 0, 0.5547], ["F", "2c", 0.5, 0, 0.1023]], "relaxed_in": "r²SCAN+rVV10", "starting_structure": "a calculated one from the Alexandria database"}, "values": {"band_gap_eV": 5.53, "gap_type": "direct", "valence_top_at": "Γ", "conduction_bottom_at": "Γ", "least_direct_gap_eV": 5.53, "band_gap_with_spin_orbit_eV": 5.18, "least_direct_gap_with_spin_orbit_eV": 5.18}, "ground_state": {"method": "r²SCAN+rVV10", "program": "dft", "energy_above_hull_meV_per_atom": 69, "band_gap_eV": 4.91, "band_gap_with_spin_orbit_eV": 4.58, "magnetic_order": "none"}, "notes_on_the_results": {"notes": ["The valence bands are as high at Z, to within 0.01 eV."], "on_the_method": {"known_error": "In our tests on ten ionic halides to which it gave 4 to 6 eV, HSE06 was 1.1 to 2.6 eV narrower than the measured band gap."}}, "run_times": {"this_property": ["HSE06 single point with band energies (5 atoms, 75 k-points, bands at 3 k-points): 9 s on 16 vCPUs (Intel Xeon).", "HSE06 single point (5 atoms, 32 k-points): 6 s on 16 vCPUs (Intel Xeon).", "HSE06+SOC single point (5 atoms, 32 k-points): 29 s on 16 vCPUs (Intel Xeon).", "Together these used 12 vCPU-minutes."]}}